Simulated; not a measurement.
{"formula": "Nb2PtZn3", "space_group": "P6_3/mmc", "property": "orbital make-up of the electronic states", "method": {"name": "r²SCAN, with Löwdin's projections of the states", "program": "our DFT code", "known_error": "In our tests on 61 crystals, our DFT code and VASP agreed within 0.05 eV on a centre and 1 point on a share nine times in ten, but another choice of orbitals often changes a share by 10 to 60% of itself, and typically moves a centre by 0.1 eV, or by 0.3 for an early metal's d and 0.7 for a metal's p."}, "notes": ["Our DFT code projects the states on free atoms' orbitals, made orthogonal by Löwdin's method, and our own script averages over energy, so counts and shares are approximate.", "A shell's centre is the mean energy of the middle 80% of its filled states, over all its element's atoms, and its marks are the means around their 10% and 90% points. Its count includes its share of the bonds, so a formally empty shell has one too.", "In our tests against measurement (in arXiv:1505.05245 and arXiv:2007.11150), r²SCAN put the d states of Zn and Cd 1.6 to 3.2 eV too high.", "Energies are from the Fermi level, and states are counted down to −12 eV, or −17 for Nb 4d and Zn 3d. A shell may have gaps between its marks, so its centre is a mean and needn't be a level. Weight in a distant band can pull a mark far out, and the centre too.", "Densities of states are of both spins, and are converged to about 5%, except beside narrow peaks and in dips. Those at the Fermi level are averaged over about 0.1 eV, so beside a steep edge they take in its tail.", "The rest of the states lies in shells that aren't named, such as most elements' outer s, or in no orbital, as between the atoms. Most metals' empty p shells aren't projected on, so their neighbours' counts and shares take in part of that weight.", "These states are calculated without spin–orbit coupling, which would split Pt 5d."], "values": {"filled_shells": {"Nb 4d": {"electrons_per_atom": 4.6, "centre_eV": -1.67, "lower_mark_eV": -5.4, "upper_mark_eV": -0.3}, "Pt 5d": {"electrons_per_atom": 9.0, "centre_eV": -3.89, "lower_mark_eV": -6.0, "upper_mark_eV": -2.0}, "Zn 3d": {"electrons_per_atom": 9.9, "centre_eV": -7.38, "lower_mark_eV": -8.0, "upper_mark_eV": -6.6}}, "states_at_the_fermi_level_per_eV_per_atom": 0.63, "mean_states_per_eV_per_atom_in_ranges_from_the_fermi_level": {"−1.5 to 0 eV": 0.84, "−0.3 to 0 eV": 0.75, "0 to 0.3 eV": 0.52, "0 to 1.5 eV": 0.42}, "shares_at_the_fermi_level_percent": {"Nb 4d": 72, "Pt 5d": 10, "Zn 3d": 2, "the rest": 15}, "states_at_the_fermi_level_per_eV_per_atom_of_its_element": {"Nb 4d": 1.37, "Pt 5d": 0.39, "Zn 3d": 0.022}}, "structure": {"cell": {"a": 5.03, "c": 8.246}, "sites": [["Nb", "4f", "1/3", "2/3", 0.0662], ["Pt", "2a", 0, 0, 0], ["Zn", "6h", 0.8279, 0.6558, 0.25]], "relaxed_in": "r²SCAN", "starting_structure": "a calculated one from the Alexandria database"}, "ground_state": {"method": "r²SCAN", "program": "our DFT code", "energy_above_hull_meV_per_atom": 41, "magnetic_order": "none"}, "notes_on_the_results": {"notes": ["Within 1.5 eV of the Fermi level the density of states, per eV and atom and averaged over about 0.1 eV, is highest (1.32) at −0.65 eV. It stays above half of that from −1.23 to −0.03 eV. Within 1.5 eV of the Fermi level it is lowest (0.20) at +1.10 eV."]}, "run_times": {"this_property": ["Our DFT code, r²SCAN single point with density of states (12 atoms, 320 k-points, 1,800-point k-mesh for the density of states): 18 s on 16 vCPUs (AMD EPYC)."]}}